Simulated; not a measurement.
{"formula": "BaTiF6", "space_group": "R-3m", "property": "Bader charges", "method": {"name": "r²SCAN, with Bader's analysis of the density", "program": "our DFT code", "known_error": "In our tests on over 100 crystals, our DFT code's and VASP's mean charges of an element differed by 0.01 e in the median, and by about 0.3 e at most, in perchlorates, where our DFT code's match a calculation with all the electrons."}, "notes": ["A Bader charge is not an oxidation state: in a salt it's usually smaller, and in an alloy it also counts how the atoms share the space.", "Our own script averages the atoms' charges, and gives any maximum of the density on a bond between two like atoms of a non-metal or metalloid to those atoms.", "The remaining notes are on the crystal's structure and ground state.", "The gap of a halide in r²SCAN is typically 25 to 35% too narrow, by our tests."], "values": {"mean_charges_e": {"Ba": 1.79, "Ti": 2.54, "F": -0.72}, "mean_basin_volumes_Å3": {"Ba": 23.0, "Ti": 6.4, "F": 14.2}}, "structure": {"cell": {"a": 7.407, "c": 7.223}, "sites": [["Ba", "3a", 0, 0, 0], ["Ti", "3b", 0, 0, 0.5], ["F", "18h", 0.1163, 0.8837, 0.6562]], "relaxed_in": "r²SCAN", "starting_structure": "a calculated one from the Materials Project"}, "ground_state": {"method": "r²SCAN", "program": "our DFT code", "energy_above_hull_meV_per_atom": 0, "magnetic_order": "none"}, "run_times": {"this_property": ["Our DFT code, r²SCAN single point with Bader charges (8 atoms, 320 k-points): 8 s on 4 vCPUs (AMD EPYC)."]}}